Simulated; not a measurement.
{"formula": "Ni8RhIr2", "space_group": "C2/m", "property": "orbital make-up of the electronic states", "method": {"name": "r²SCAN, with Löwdin's projections of the states", "program": "our DFT code", "known_error": "In our tests on 61 crystals, our DFT code and VASP agreed within 0.05 eV on a centre and 1 point on a share nine times in ten, but another choice of orbitals often changes a share by 10 to 60% of itself, and typically moves a centre by 0.1 eV, or by 0.3 for an early metal's d and 0.7 for a metal's p."}, "notes": ["Our DFT code projects the states on free atoms' orbitals, made orthogonal by Löwdin's method, and our own script averages over energy, so counts and shares are approximate.", "A shell's centre is the mean energy of the middle 80% of its filled states, over all its element's atoms, and its marks are the means around their 10% and 90% points. Its count includes its share of the bonds, so a formally empty shell has one too.", "Energies are from the Fermi level, and states are counted down to −12 eV. A shell may have gaps between its marks, so its centre is a mean and needn't be a level. Weight in a distant band can pull a mark far out, and the centre too.", "Densities of states are of both spins, and are converged to about 5%, except beside narrow peaks and in dips. Those at the Fermi level are averaged over about 0.1 eV, so beside a steep edge they take in its tail.", "The rest of the states lies in shells that aren't named, such as most elements' outer s, or in no orbital, as between the atoms. Most metals' empty p shells aren't projected on, so their neighbours' counts and shares take in part of that weight.", "These states are calculated without spin–orbit coupling, which would split Ir 5d.", "The remaining notes are on the crystal's structure and ground state.", "The magnetic orders were compared without spin–orbit coupling, which is strong on Rh, and can change which is lowest.", "r²SCAN can give a metal moments that are too large, or that the real one lacks, and can choose the wrong order."], "values": {"filled_shells": {"Ni 3d": {"electrons_per_atom": 8.7, "centre_eV": -2.31, "lower_mark_eV": -4.4, "upper_mark_eV": -0.7}, "Rh 4d": {"electrons_per_atom": 8.4, "centre_eV": -3.08, "lower_mark_eV": -5.2, "upper_mark_eV": -0.7}, "Ir 5d": {"electrons_per_atom": 8.0, "centre_eV": -3.64, "lower_mark_eV": -6.0, "upper_mark_eV": -0.6}}, "states_at_the_fermi_level_per_eV_per_atom": 1.04, "mean_states_per_eV_per_atom_in_ranges_from_the_fermi_level": {"−1.5 to 0 eV": 1.63, "−0.3 to 0 eV": 1.07, "0 to 0.3 eV": 1.04, "0 to 1.5 eV": 0.75}, "shares_at_the_fermi_level_percent": {"Ni 3d": 73, "Ir 5d": 13, "Rh 4d": 7, "the rest": 7}, "states_at_the_fermi_level_per_eV_per_atom_of_its_element": {"Ni 3d": 1.04, "Rh 4d": 0.83, "Ir 5d": 0.76}}, "structure": {"cell": {"a": 12.987, "b": 3.6, "c": 5.699, "beta": 105.22}, "sites": [["Ni", "4i", 0.0878, 0, 0.4536], ["Ni", "4i", 0.1817, 0, 0.9141], ["Ni", "4i", 0.3652, 0, 0.8187], ["Ni", "4i", 0.4543, 0, 0.2759], ["Rh", "2a", 0, 0, 0], ["Ir", "4i", 0.2752, 0, 0.3602]], "relaxed_in": "r²SCAN", "starting_structure": "a calculated one from the Alexandria database"}, "ground_state": {"method": "r²SCAN", "program": "our DFT code", "energy_above_hull_meV_per_atom": 22, "magnetic_order": "ferromagnetic"}, "notes_on_the_results": {"notes": ["Within 1.5 eV of the Fermi level the density of states, per eV and atom and averaged over about 0.1 eV, is highest (2.35) at the lower end of that range. Within 1.5 eV of the Fermi level it is lowest (0.29) at the upper end of that range."]}, "run_times": {"this_property": ["Our DFT code, r²SCAN single point with density of states (11 atoms, 700 k-points, 4,332-point k-mesh for the density of states, spin-polarised): 6.2 min on 16 vCPUs (Intel Xeon)."]}}